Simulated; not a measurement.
{"material": "amorphous Mg₀.₉Ge₀.₁O₁.₁ on InGaAs₂", "family": "amorphous insulators on silicon, germanium and other cubic channels", "design": {"channel": "InGaAs2", "host": "Mg", "guest": "Ge", "share": 0.1, "nitrogen": 0}, "what": "one cell of amorphous Mg₀.₉Ge₀.₁O₁.₁", "formula": "Mg55Ge6O67", "method": "Quenched from the melt with the learned potential PET-MAD, which also gave the vibrations, and relaxed with its cell in r²SCAN (our DFT code). The gap with vibrations is from one snapshot, so its difference from the gap at rest is noisy. A gap is at Γ. It passes over one filled level for every 20 anions, and up to as many empty ones that are spread over fewer than ten atoms. The optical permittivity is from r²SCAN in VASP.", "check_against_measurements": {"summary": "This method failed its check, against internal photoemission from one group on 12 channels and photoemission from seven groups on silicon. Between channels, a change in the insulator's conduction edge over the channel's valence edge was 0.68 eV off (root mean square), where 0.5 was allowed and predicting no change gives 0.70. A change of insulator was 0.69 eV off for electrons, against 0.64, and 0.87 for holes, against 0.92. Without silica, both were about twice as far off as predicting no change. Against internal photoemission, the conduction edges of insulators other than silica lay 0.5 eV too low on silicon, on average, and 0.5 eV too high on germanium. Barriers for holes were 0.7 eV too high on average, and Al₂O₃'s and HfO₂'s on silicon 0.9 to 2.3 eV too high. Nine of the alloy channels weren't compared, SiGe among them. The channel's gap, which the barrier for electrons subtracts, is unchecked, as are the density, the permittivity and the bonds.", "properties": {}}, "caveats": ["By our own rule, a cell is partly crystallised if its cations' strongest Bragg peak is over half a perfect crystal's. Glassy ones have 0.15 to 0.4 of it, and some lie between.", "The hybrid's gaps of these glasses can miss those of real films by about 2 eV either way. Silica's is 9.9 eV against a measured 8.9 (Afanas'ev and Stesmans, 2000)."], "quench_ps": 14.4, "partly_crystallised": false, "density_g_cm3": 3.161, "optical_permittivity_zz": 2.896, "gap_ev": {"r2scan": 3.215, "hse06": 4.194, "dielectric_dependent_pbe0": 5.825, "dielectric_dependent_pbe0_with_vibrations": 5.745}, "cations": {"Ge": {"anions_around": 4.167, "median_bond_angstrom": 1.765}, "Mg": {"anions_around": 4.582, "median_bond_angstrom": 2.02}}, "largest_force_left_ev_angstrom": 0.009, "structure_from_learned_potential": {"lattice_angstrom": [[11.45, 0.0, 0.0], [0.0, 11.45, 0.0], [0.0, 0.0, 11.45]], "sites_fractional": [["O", 0.8315, 0.6327, 0.866], ["Mg", 0.1692, 0.4274, 0.344], ["Mg", 0.9337, 0.9736, 0.2925], ["O", 0.4004, 0.1541, 0.1248], ["Mg", 0.2405, 0.3175, 0.6023], ["Ge", 0.9298, 0.1012, 0.5046], ["O", 0.5126, 0.2196, 0.6804], ["Ge", 0.4897, 0.7218, 0.8066], ["O", 0.6801, 0.3057, 0.2318], ["Mg", 0.0423, 0.6855, 0.2135], ["Mg", 0.473, 0.2946, 0.5305], ["Mg", 0.6295, 0.2008, 0.3576], ["O", 0.4607, 0.9397, 0.6111], ["O", 0.9904, 0.4698, 0.9842], ["O", 0.4645, 0.9282, 0.0905], ["O", 0.9524, 0.6906, 0.3753], ["Mg", 0.0791, 0.3854, 0.1205], ["Mg", 0.6195, 0.9275, 0.6873], ["O", 0.2318, 0.9667, 0.979], ["Ge", 0.4421, 0.4237, 0.2834], ["O", 0.88, 0.8563, 0.8313], ["O", 0.682, 0.4158, 0.7406], ["O", 0.6692, 0.7723, 0.0842], ["Mg", 0.8396, 0.2894, 0.2792], ["Mg", 0.213, 0.9216, 0.3346], ["O", 0.1236, 0.2097, 0.0219], ["Mg", 0.159, 0.0507, 0.5862], ["Mg", 0.514, 0.6787, 0.3301], ["Mg", 0.3813, 0.0522, 0.9723], ["O", 0.7295, 0.0599, 0.7307], ["O", 0.5564, 0.5091, 0.3309], ["O", 0.3549, 0.7752, 0.7489], ["Mg", 0.4863, 0.2464, 0.8508], ["Mg", 0.4119, 0.5063, 0.0049], ["O", 0.4348, 0.4191, 0.8573], ["Mg", 0.7198, 0.9137, 0.4198], ["O", 0.9011, 0.6729, 0.1003], ["O", 0.8517, 0.2146, 0.5866], ["Mg", 0.7805, 0.3883, 0.5976], ["Mg", 0.3033, 0.1889, 0.3521], ["O", 0.2419, 0.4366, 0.0183], ["O", 0.956, 0.273, 0.1636], ["Mg", 0.6542, 0.0747, 0.885], ["O", 0.0686, 0.51, 0.24], ["O", 0.9871, 0.0409, 0.646], ["O", 0.7939, 0.8982, 0.256], ["Mg", 0.6685, 0.1705, 0.6065], ["Mg", 0.7674, 0.7244, 0.2304], ["Mg", 0.138, 0.8228, 0.006], ["O", 0.439, 0.6963, 0.4845], ["Ge", 0.9104, 0.9581, 0.9422], ["Mg", 0.4564, 0.0337, 0.4766], ["Mg", 0.7387, 0.7839, 0.9272], ["O", 0.8943, 0.9504, 0.4682], ["Mg", 0.0068, 0.4008, 0.8008], ["O", 0.6244, 0.2312, 0.9548], ["O", 0.1383, 0.4221, 0.5086], ["Mg", 0.7031, 0.4685, 0.4061], ["O", 0.1727, 0.7606, 0.3094], ["O", 0.4496, 0.2828, 0.3488], ["O", 0.1656, 0.6812, 0.084], ["O", 0.0006, 0.9161, 0.0584], ["Mg", 0.5018, 0.7617, 0.0708], ["O", 0.9362, 0.4453, 0.6514], ["Mg", 0.6053, 0.6999, 0.5429], ["O", 0.2042, 0.6588, 0.5746], ["Mg", 0.4053, 0.0808, 0.7027], ["Ge", 0.4573, 0.0321, 0.1989], ["O", 0.659, 0.7523, 0.3793], ["Mg", 0.2696, 0.6523, 0.2193], ["Mg", 0.3305, 0.5627, 0.5047], ["O", 0.9671, 0.7267, 0.6208], ["O", 0.1524, 0.3016, 0.754], ["Mg", 0.2723, 0.369, 0.8569], ["O", 0.3693, 0.0163, 0.3249], ["O", 0.74, 0.4708, 0.0184], ["O", 0.3839, 0.4254, 0.5934], ["O", 0.0719, 0.1764, 0.4787], ["O", 0.7646, 0.9859, 0.988], ["O", 0.4483, 0.6632, 0.9406], ["O", 0.6238, 0.0658, 0.4654], ["O", 0.9784, 0.0843, 0.8928], ["O", 0.3182, 0.5051, 0.3289], ["O", 0.6023, 0.8226, 0.8283], ["Mg", 0.8361, 0.7023, 0.5022], ["Mg", 0.8865, 0.1459, 0.7502], ["O", 0.1126, 0.5517, 0.7936], ["Mg", 0.1179, 0.047, 0.082], ["Mg", 0.0531, 0.1879, 0.2891], ["Mg", 0.9526, 0.2283, 0.9976], ["Mg", 0.0948, 0.7586, 0.4739], ["O", 0.889, 0.1391, 0.3508], ["O", 0.4306, 0.667, 0.185], ["Mg", 0.9778, 0.7146, 0.7934], ["Mg", 0.7347, 0.5765, 0.7255], ["O", 0.4765, 0.4025, 0.1324], ["O", 0.2037, 0.9055, 0.5047], ["O", 0.602, 0.0787, 0.2156], ["O", 0.7265, 0.8261, 0.5916], ["O", 0.3273, 0.2126, 0.9119], ["Mg", 0.2787, 0.2682, 0.0755], ["O", 0.7328, 0.5694, 0.5489], ["Mg", 0.5702, 0.2395, 0.1156], ["Mg", 0.6897, 0.9395, 0.1355], ["Mg", 0.5132, 0.4523, 0.7124], ["Mg", 0.8845, 0.8934, 0.6452], ["O", 0.1987, 0.2827, 0.254], ["O", 0.2392, 0.0479, 0.7355], ["Mg", 0.3433, 0.8134, 0.5688], ["O", 0.1016, 0.0265, 0.2537], ["Mg", 0.9906, 0.3341, 0.5281], ["O", 0.6467, 0.3163, 0.4955], ["Mg", 0.2167, 0.6744, 0.7435], ["Mg", 0.1685, 0.1541, 0.8535], ["Mg", 0.7282, 0.3519, 0.8902], ["Ge", 0.8639, 0.5598, 0.0055], ["O", 0.5576, 0.6253, 0.7078], ["O", 0.4916, 0.049, 0.8481], ["O", 0.8741, 0.3922, 0.4138], ["O", 0.3294, 0.1696, 0.5235], ["O", 0.8825, 0.2879, 0.8553], ["Mg", 0.6621, 0.4668, 0.1714], ["O", 0.1284, 0.7835, 0.8417], ["Mg", 0.1368, 0.5645, 0.9674], ["O", 0.7703, 0.5514, 0.2645], ["Mg", 0.2453, 0.904, 0.8163], ["Mg", 0.9232, 0.5285, 0.3271], ["Mg", 0.0648, 0.5523, 0.6125]]}, "structure_after_r2scan": {"lattice_angstrom": [[11.419, 0.278, 0.111], [0.278, 11.505, -0.141], [0.111, -0.141, 11.383]], "sites_fractional": [["O", 0.8305, 0.6301, 0.8669], ["Mg", 0.1695, 0.4293, 0.3424], ["Mg", 0.9352, 0.9721, 0.2862], ["O", 0.4049, 0.1542, 0.1166], ["Mg", 0.2449, 0.3247, 0.6024], ["Ge", 0.9318, 0.099, 0.5043], ["O", 0.5161, 0.2176, 0.6793], ["Ge", 0.4853, 0.7222, 0.8059], ["O", 0.6816, 0.301, 0.2287], ["Mg", 0.0376, 0.6842, 0.2163], ["Mg", 0.4765, 0.2941, 0.5309], ["Mg", 0.6327, 0.198, 0.3548], ["O", 0.4614, 0.9404, 0.6079], ["O", 0.9888, 0.4639, 0.985], ["O", 0.4633, 0.9252, 0.0905], ["O", 0.9483, 0.6858, 0.3788], ["Mg", 0.0786, 0.3798, 0.1215], ["Mg", 0.6115, 0.9302, 0.6987], ["O", 0.2369, 0.9654, 0.9785], ["Ge", 0.443, 0.4212, 0.283], ["O", 0.877, 0.8547, 0.8369], ["O", 0.6824, 0.417, 0.7391], ["O", 0.6683, 0.7683, 0.0865], ["Mg", 0.8392, 0.2868, 0.2813], ["Mg", 0.2123, 0.9215, 0.3338], ["O", 0.1264, 0.2125, 0.0156], ["Mg", 0.1592, 0.0526, 0.5873], ["Mg", 0.5112, 0.6768, 0.3266], ["Mg", 0.3883, 0.0457, 0.9652], ["O", 0.74, 0.0523, 0.7283], ["O", 0.5538, 0.5061, 0.3309], ["O", 0.3506, 0.778, 0.7464], ["Mg", 0.4937, 0.2507, 0.8493], ["Mg", 0.4102, 0.5111, 0.0097], ["O", 0.4379, 0.4218, 0.8589], ["Mg", 0.721, 0.9124, 0.4218], ["O", 0.9001, 0.6696, 0.1014], ["O", 0.8508, 0.2142, 0.5896], ["Mg", 0.781, 0.3846, 0.5945], ["Mg", 0.3032, 0.193, 0.3561], ["O", 0.242, 0.4347, 0.02], ["O", 0.958, 0.2699, 0.1647], ["Mg", 0.6632, 0.0746, 0.8856], ["O", 0.0676, 0.5088, 0.2381], ["O", 0.9911, 0.0404, 0.6467], ["O", 0.7983, 0.8925, 0.2582], ["Mg", 0.6731, 0.1673, 0.6052], ["Mg", 0.765, 0.721, 0.233], ["Mg", 0.1447, 0.8228, 0.0097], ["O", 0.4366, 0.6961, 0.4829], ["Ge", 0.9079, 0.9554, 0.9493], ["Mg", 0.4587, 0.0353, 0.4754], ["Mg", 0.7371, 0.7841, 0.9285], ["O", 0.8964, 0.9508, 0.4695], ["Mg", 0.0053, 0.4055, 0.8004], ["O", 0.6308, 0.2325, 0.9511], ["O", 0.1371, 0.4185, 0.5069], ["Mg", 0.7011, 0.4695, 0.4074], ["O", 0.1658, 0.7631, 0.31], ["O", 0.4491, 0.2825, 0.348], ["O", 0.1649, 0.6793, 0.0846], ["O", 0.0011, 0.9175, 0.0641], ["Mg", 0.5013, 0.758, 0.0709], ["O", 0.9335, 0.4488, 0.6519], ["Mg", 0.6028, 0.7071, 0.54], ["O", 0.2, 0.6556, 0.5749], ["Mg", 0.4055, 0.0857, 0.7042], ["Ge", 0.4561, 0.0344, 0.1962], ["O", 0.6468, 0.76, 0.3733], ["Mg", 0.2676, 0.6509, 0.2197], ["Mg", 0.3344, 0.5658, 0.5047], ["O", 0.9666, 0.7272, 0.6249], ["O", 0.1577, 0.3095, 0.7543], ["Mg", 0.2784, 0.3723, 0.8565], ["O", 0.3682, 0.0211, 0.324], ["O", 0.7379, 0.4732, 0.0172], ["O", 0.3844, 0.429, 0.5955], ["O", 0.0721, 0.1719, 0.4772], ["O", 0.7595, 0.9823, 0.9955], ["O", 0.442, 0.6654, 0.9389], ["O", 0.624, 0.0685, 0.4642], ["O", 0.9679, 0.0821, 0.9021], ["O", 0.3159, 0.5058, 0.3292], ["O", 0.6002, 0.8143, 0.8295], ["Mg", 0.8391, 0.7015, 0.5129], ["Mg", 0.8901, 0.1456, 0.7524], ["O", 0.1059, 0.5598, 0.7968], ["Mg", 0.1157, 0.0511, 0.0765], ["Mg", 0.0544, 0.1865, 0.2914], ["Mg", 0.9525, 0.2342, 0.9957], ["Mg", 0.0921, 0.7614, 0.4775], ["O", 0.8889, 0.137, 0.3509], ["O", 0.4296, 0.6591, 0.1798], ["Mg", 0.9784, 0.7135, 0.7971], ["Mg", 0.7345, 0.575, 0.7243], ["O", 0.4775, 0.3993, 0.1308], ["O", 0.2054, 0.9061, 0.5045], ["O", 0.5999, 0.077, 0.2148], ["O", 0.7241, 0.8288, 0.5904], ["O", 0.3354, 0.2117, 0.9031], ["Mg", 0.2815, 0.2671, 0.0712], ["O", 0.732, 0.5735, 0.5468], ["Mg", 0.5736, 0.2361, 0.1138], ["Mg", 0.6892, 0.9324, 0.1418], ["Mg", 0.5139, 0.4561, 0.7118], ["Mg", 0.8751, 0.9026, 0.6528], ["O", 0.1978, 0.2804, 0.2531], ["O", 0.2407, 0.0497, 0.735], ["Mg", 0.3454, 0.8198, 0.5691], ["O", 0.1038, 0.0258, 0.249], ["Mg", 0.9938, 0.3333, 0.5286], ["O", 0.6476, 0.3175, 0.4932], ["Mg", 0.2143, 0.6758, 0.7439], ["Mg", 0.1773, 0.1651, 0.8499], ["Mg", 0.7288, 0.3544, 0.8875], ["Ge", 0.86, 0.5588, 0.0062], ["O", 0.5533, 0.6248, 0.7026], ["O", 0.5056, 0.0419, 0.8403], ["O", 0.8759, 0.3901, 0.4147], ["O", 0.3333, 0.175, 0.526], ["O", 0.8868, 0.291, 0.8512], ["Mg", 0.6611, 0.463, 0.1713], ["O", 0.124, 0.7898, 0.8434], ["Mg", 0.1298, 0.5606, 0.973], ["O", 0.7677, 0.5473, 0.2635], ["Mg", 0.2348, 0.9074, 0.8138], ["Mg", 0.9205, 0.5257, 0.3276], ["Mg", 0.0616, 0.5541, 0.6116]]}, "run_times": ["r²SCAN and HSE06 on the channel's crystal in our DFT code (8 atoms): 279 s on 16 vCPUs (AMD EPYC).", "melt, quench and vibrations of the glass with PET-MAD, 6 runs (128 atoms): 1,660 to 3,538 s each on 4 vCPUs (AMD EPYC, Intel Xeon).", "r²SCAN relaxation of the glass in our DFT code, 6 runs (128 atoms): 88 to 801 s each on 16 vCPUs (AMD EPYC, Intel Xeon).", "levels of the glass in our DFT code, once with HSE06 and twice with dielectric-dependent PBE0, 6 runs (128 atoms): 299 to 597 s each on 16 vCPUs (AMD EPYC, Intel Xeon).", "melt and quench of the insulator on the channel with PET-MAD, 10 runs (276 atoms): 666 to 2,208 s each on 16 vCPUs (AMD EPYC, Intel Xeon).", "r²SCAN relaxation of the stack in our DFT code, 10 runs (276 atoms): 274 to 683 s each on 16 vCPUs (AMD EPYC, Intel Xeon)."]}